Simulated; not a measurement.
{"material": "amorphous Ge₄₇Sb₁₅Se₃₈", "family": "selector and phase-change alloys", "design": {"base": "Ge", "second": "Se", "second_percent": 38, "third": "Sb", "third_percent": 15, "fourth": null, "fourth_percent": 0}, "nominal_atomic_percent": {"Ge": 47.0, "Sb": 15.0, "Se": 38.0}, "method": "One cell of this glass, which learned potentials quenched from the melt and DFT then relaxed. One cell's values scatter about the glass's. The melts were cooled under a load, which was chosen to bring six trial glasses near their measured densities. So fast a quench leaves more disorder than a real glass has, and the composition may really crystallise or unmix. VASP then calculated the cells in r²SCAN+rVV10 at one k-point, without spin. A cell counts as relaxed if no force is over 0.15 eV/Å. A learned potential proposes how the ions follow a strain or a field, and directions in which it slides are pinned. That can leave one cell's modulus a fifth too high. The moduli are Voigt's averages, an upper bound. Neighbours are counted within 0.4 Å of the sum of their covalent radii but not across four-membered rings, and their means are over the atoms. The mean bond length averages each kind of bond's median. The formation energy is from the elements' crystals and molecules, whose runs had their own cutoff and k-meshes, with no correction. The electrons' responses are plain r²SCAN's. The spectrum is of independent electrons on a finer mesh, with the empty bands raised by HSE06's shift. Tauc's line is fitted where α is 100,000 to 400,000 per cm. The index is at 1550 nm, from that spectrum alone. The index leaves out the defects' absorption, below the Tauc gap or under 0.25 eV in r²SCAN. A nearly gapless cell's index can be a fifth from the others'.", "check_against_measurements": {"summary": "Against measurements on chalcogenide films and glasses, this method's mean error, and its root-mean-square error in a change, were: density 3% low and 4% (32 cases, and 1 with no value); Young's modulus 14% low and 20% (32 cases); index 7% high and 11% (18 cases); dielectric constant κ 4% high and 24% (8 cases, and 2 with no value); Tauc gap 22% low and 29% (27 cases). Over amorphous materials of all sorts, they were 1% high and 2% for 50 bond lengths, and 1% high and 13% for 53 coordination numbers. Between like materials the Tauc gap did no better than predicting no change. There were too few cases to judge dielectric constant κ. No formation energy or thermal conductivity was compared.", "properties": {"density": {"bar": "met", "least_change_taken_as_resolved": "10%"}, "Young's modulus": {"bar": "missed, with an error in a change of 20%, against a bar of 13% and 44% for predicting no change", "least_change_taken_as_resolved": "22%"}, "refractive index": {"bar": "missed, with an error in a change of 11%, against a bar of 3.5% and 22% for predicting no change", "least_change_taken_as_resolved": "13%"}, "mean bond length": {"bar": "missed, with an error in a change of 2.7% among films, against a bar of 2% and 22% for predicting no change", "least_change_taken_as_resolved": "4%"}, "mean coordination number": {"bar": "missed, with an error in a change of 13% (15% among films), against a bar of 10% and 69% for predicting no change", "least_change_taken_as_resolved": "17%"}}, "failed": {"Tauc gap, between like materials": "an error in a change of 29%, against a bar of 9% and 24% for predicting no change"}}, "atoms_in_the_cell": {"Ge": 46, "Sb": 14, "Se": 37}, "density_g_per_cm3": 4.987, "youngs_modulus_gpa": 35.115, "mean_coordination": 3.134, "mean_bond_length_angstrom": 2.524, "formation_energy_ev_per_atom": -0.048, "bulk_modulus_gpa": 23.385, "shear_modulus_gpa": 14.049, "failures": [], "structure_from_the_learned_potential": {"cubic_cell_side_angstrom": 13.875, "positions_angstrom": {"Ge": [[0.01, 10.946, 10.719], [12.428, 10.627, 5.267], [11.757, 0.401, 10.083], [6.288, 1.395, 4.173], [11.989, 1.212, 6.174], [2.681, 3.681, 9.089], [9.336, 5.43, 0.872], [6.058, 10.612, 10.819], [1.451, 1.687, 4.536], [13.489, 13.606, 0.747], [13.423, 8.436, 10.241], [8.627, 1.775, 7.377], [0.471, 9.82, 3.915], [7.469, 8.639, 10.401], [7.534, 7.007, 0.297], [10.626, 10.493, 9.0], [10.516, 8.702, 13.099], [9.934, 8.816, 10.665], [4.696, 1.295, 6.13], [6.965, 0.795, 9.077], [5.637, 6.944, 1.857], [3.802, 9.968, 11.505], [13.258, 13.414, 3.288], [9.985, 6.129, 3.181], [1.461, 1.753, 8.091], [4.191, 7.802, 12.618], [7.945, 6.025, 4.656], [5.535, 3.174, 11.441], [1.502, 10.098, 7.318], [10.745, 9.468, 6.746], [13.043, 8.482, 2.191], [3.936, 3.233, 1.273], [5.312, 11.869, 0.554], [7.991, 11.624, 6.888], [5.668, 12.511, 9.17], [1.543, 6.937, 10.404], [1.615, 2.838, 0.381], [6.448, 6.969, 11.901], [12.431, 12.103, 9.118], [1.446, 5.615, 3.106], [8.295, 6.414, 7.299], [10.292, 0.584, 12.177], [2.653, 13.689, 6.899], [12.972, 11.762, 12.942], [6.209, 5.171, 10.167], [2.292, 10.765, 9.68]], "Sb": [[13.774, 12.353, 6.811], [2.428, 8.531, 5.13], [13.622, 3.291, 12.183], [8.456, 2.86, 0.975], [11.269, 6.641, 10.041], [0.422, 0.991, 10.538], [10.311, 1.365, 2.637], [4.332, 0.821, 2.452], [10.18, 3.003, 4.934], [8.626, 9.413, 0.987], [8.166, 13.493, 3.541], [4.201, 5.095, 3.128], [6.947, 3.835, 3.332], [4.472, 5.488, 8.145]], "Se": [[0.033, 2.799, 6.364], [12.138, 1.584, 13.671], [3.355, 7.678, 9.016], [6.893, 8.192, 8.123], [13.587, 8.563, 7.844], [3.248, 11.55, 13.199], [5.408, 2.393, 8.146], [5.652, 11.722, 6.879], [8.73, 11.918, 9.116], [4.185, 8.611, 0.987], [11.738, 4.902, 4.133], [0.635, 4.939, 9.523], [9.212, 13.511, 6.007], [8.347, 4.761, 9.111], [10.626, 12.064, 12.689], [6.577, 7.864, 3.902], [3.262, 2.575, 11.196], [2.448, 6.21, 12.468], [12.847, 9.4, 13.741], [3.34, 3.143, 5.349], [11.4, 11.799, 3.464], [8.717, 9.882, 5.507], [13.785, 6.397, 1.405], [1.338, 11.841, 3.113], [5.582, 4.111, 13.64], [7.146, 11.14, 12.928], [5.435, 11.263, 2.736], [0.554, 3.24, 2.695], [5.885, 0.309, 0.461], [3.257, 13.022, 9.378], [10.964, 1.963, 8.381], [0.85, 6.443, 5.312], [7.088, 1.365, 11.384], [11.023, 6.298, 13.175], [10.702, 7.038, 7.257], [10.693, 8.423, 2.974], [1.813, 0.45, 0.229]]}}, "structure_relaxed_by_dft": {"cubic_cell_side_angstrom": 13.844, "positions_angstrom": {"Ge": [[0.126, 11.017, 10.693], [12.281, 10.608, 5.225], [11.715, 0.436, 10.008], [6.127, 1.174, 4.243], [12.061, 1.051, 6.138], [2.717, 3.721, 9.054], [9.517, 5.022, 0.855], [6.08, 10.662, 10.806], [1.502, 1.679, 4.525], [13.412, 13.62, 0.768], [13.514, 8.543, 10.222], [8.67, 1.906, 7.366], [0.364, 9.727, 3.901], [7.513, 8.693, 10.391], [7.726, 6.733, 0.355], [10.671, 10.501, 8.92], [10.599, 8.606, 12.985], [10.009, 8.799, 10.559], [4.612, 1.253, 6.234], [7.071, 0.925, 9.166], [5.744, 6.88, 1.868], [3.836, 9.915, 11.458], [13.198, 13.299, 3.322], [9.774, 5.833, 3.19], [1.483, 1.781, 8.1], [4.283, 7.788, 12.614], [7.851, 5.879, 4.797], [5.521, 3.313, 11.476], [1.519, 10.135, 7.211], [10.594, 9.476, 6.673], [12.932, 8.416, 2.15], [3.829, 3.292, 1.339], [5.312, 11.991, 0.362], [8.022, 11.772, 7.008], [5.678, 12.63, 9.277], [1.61, 6.966, 10.377], [1.534, 2.872, 0.445], [6.57, 7.024, 11.958], [12.472, 12.106, 9.061], [1.397, 5.633, 3.09], [8.271, 6.47, 7.335], [10.243, 0.535, 12.117], [2.668, 13.615, 7.062], [12.975, 11.755, 12.927], [6.232, 5.284, 10.201], [2.356, 10.747, 9.634]], "Sb": [[13.708, 12.381, 6.677], [2.352, 8.413, 5.062], [13.564, 3.353, 12.169], [7.955, 2.767, 1.104], [11.503, 6.651, 10.114], [0.393, 1.049, 10.537], [9.851, 0.921, 2.261], [4.132, 0.823, 2.453], [10.184, 2.51, 4.653], [8.821, 9.151, 1.086], [7.866, 13.069, 3.654], [4.22, 5.124, 3.217], [6.757, 3.664, 3.523], [4.565, 5.504, 8.108]], "Se": [[0.026, 2.773, 6.341], [12.039, 1.645, 13.642], [3.362, 7.671, 8.896], [6.884, 8.274, 8.111], [13.561, 8.593, 7.807], [3.216, 11.484, 13.144], [5.496, 2.48, 8.115], [5.668, 11.876, 6.971], [8.797, 11.961, 9.23], [4.188, 8.514, 1.042], [11.591, 4.618, 4.167], [0.64, 4.958, 9.516], [9.223, 13.609, 6.077], [8.418, 4.888, 9.205], [10.629, 11.997, 12.627], [6.631, 7.83, 3.925], [3.323, 2.535, 11.11], [2.606, 6.121, 12.352], [12.923, 9.337, 13.666], [3.339, 3.163, 5.373], [11.296, 11.707, 3.335], [8.565, 10.031, 5.533], [13.651, 6.343, 1.373], [1.281, 11.702, 3.015], [5.393, 4.311, 13.661], [7.167, 11.285, 12.841], [5.72, 11.445, 2.586], [0.478, 3.214, 2.726], [5.507, 0.522, 0.287], [3.288, 13.069, 9.537], [11.041, 2.054, 8.308], [0.664, 6.416, 5.294], [7.269, 1.683, 11.454], [11.191, 6.268, 12.726], [10.618, 7.09, 7.051], [10.536, 8.219, 2.984], [1.751, 0.5, 0.158]]}}, "run_times": ["melt and quench on a learned NEP in LAMMPS, and an anneal on PET-MAD-S 1.6, 6 runs (97 to 103 atoms): 1,247 to 1,454 s each on 4 vCPUs (AMD EPYC).", "r²SCAN+rVV10 relaxation in VASP, 6 runs (97 to 103 atoms): 549 to 1,263 s each on 16 vCPUs (AMD EPYC).", "r²SCAN response to a field in VASP, 3 runs (97 to 103 atoms): 2,876 to 3,905 s each on 16 vCPUs (AMD EPYC).", "r²SCAN+rVV10 force constants in VASP, 3 runs (97 to 103 atoms): 410 to 729 s each on 16 vCPUs (AMD EPYC, Intel Xeon).", "r²SCAN+rVV10 elastic constants in VASP, 6 runs (97 to 103 atoms): 878 to 1,571 s each on 16 vCPUs (AMD EPYC).", "HSE06 levels in VASP, 4 runs (97 to 103 atoms): 171 to 471 s each on 16 vCPUs (AMD EPYC).", "r²SCAN optical spectrum in VASP, 4 runs (97 to 103 atoms): 486 to 744 s each on 16 vCPUs (AMD EPYC).", "r²SCAN response to a field in VASP, with no result: 112 s on 16 vCPUs (AMD EPYC)."]}